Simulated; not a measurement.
{"formula": "Ca2SnO4", "space_group": "Pbam", "property": "point defect", "of": {"defect": "Li on Ca's site"}, "method": {"name": "r²SCAN supercell at one k-point, searched from several starting structures in PBEsol, corrected for its size, and set against HSE06's band edges, with the energies of the states that are stable or nearly so from a larger supercell of 224 atoms", "program": "VASP 6.6.1, with our DFT code for the band edges and the permittivity, and pydefect 0.10.1 for the correction", "known_error": "Twenty-four acceptors' levels were 0.26 eV from measured ones on average, and mostly too deep, and localised holes were up to 0.8 eV too deep; formation energies were 0.5 eV off for Schottky and Frenkel pairs, nearly all in halides, and a like calculation of neutral oxygen vacancies was 0.8 eV off; those tests had no larger supercell, with which 21 acceptors' error fell from 0.22 to 0.16 eV."}, "notes": ["Charges from +3 to −1 were calculated, in a supercell of 84 atoms whose images lie 11.3 Å apart. There, at one mean-value k-point, away from Γ, VASP relaxed 36 defect structures with PBEsol, and then, with r²SCAN, the best at each charge that the defect held. A relaxation stops, often at its first step in the second functional, once it is predicted to gain under 4 meV more in the first or 8 meV in the second, and that gain is counted. One that runs out of steps may have up to 50 meV left. The size correction (after Kumagai and Oba) uses a static permittivity of 10.6 to 12.8 by axis.", "The remaining notes are on the crystal's structure and ground state.", "The gap in r²SCAN is typically 20 to 30% too narrow, by our tests."], "caution": "Some of these results are doubtful; see the notes after them.", "structure": {"cell": {"a": 5.743, "b": 9.717, "c": 3.266}, "sites": [["Ca", "4g", 0.0702, 0.3184, 0], ["Sn", "2b", 0, 0, 0.5], ["O", "4g", 0.2274, 0.0483, 0], ["O", "4h", 0.1357, 0.8073, 0.5]], "relaxed_in": "r²SCAN", "starting_structure": "a measured one from the Crystallography Open Database"}, "values": {"host_band_gap_eV": 4.5, "stable_charges": null, "transition_levels": [{"charges": "+2/+1", "above_valence_band_eV": null, "below_conduction_band_eV": null}, {"charges": "+1/0", "above_valence_band_eV": null, "below_conduction_band_eV": null}, {"charges": "0/-1", "above_valence_band_eV": 1.25, "below_conduction_band_eV": 3.25, "kind": "hole localised at the defect"}], "formation_energy_with_fermi_level_at_valence_band_top_eV": {"+2": 0.36, "+1": null, "0": 1.88, "-1": 3.13}, "formation_energy_with_fermi_level_in_mid_gap_eV": 0.88, "growth_for_these_energies": {"favours_the_defect": "most", "chemical_potentials_from_elements_at_0_K_eV": {"Li": -2.51, "Ca": -5.34}, "in_equilibrium_with": ["O₂ gas at 1000 K and 1 bar", "solid Li₂SnO₃"]}, "unpaired_electrons": {"+2": 1, "+1": 0, "0": 1, "-1": 0}, "capture_of_a_carrier": {"charge_before": 0, "captures": "electron", "zero_phonon_line_eV": 3.25, "relaxation_energy_eV": 1.1, "mean_phonon_energy_meV": 52, "huang_rhys_factor": 21.1, "classical_barrier_to_nonradiative_capture_eV": 1.05, "emission_peak_if_radiative_eV": 2.15, "emission_width_at_300_K_eV": 0.64}}, "ground_state": {"method": "r²SCAN", "program": "our DFT code", "energy_above_hull_meV_per_atom": 0, "magnetic_order": "none"}, "notes_on_the_results": {"notes": ["Aligned by the mean electrostatic potential, HSE06's valence-band top lies 0.72 eV below r²SCAN's, and its conduction-band bottom 0.25 eV above r²SCAN's, whose gap is 3.52 eV with the supercell's settings. These values leave out spin–orbit coupling, which hardly changes the ground state's gap. Unless it is said below, a deep level stays put while those edges move, so its depth changes by that edge's shift.", "With r²SCAN, VASP also relaxed the states that are stable or nearly so in a larger supercell, of 224 atoms whose images lie 15.0 Å apart, and corrected them likewise. That changed their energies by +0.03 eV at +2, +0.04 eV at +1, 0.00 eV at 0 with the hole trapped and −0.01 eV at −1. The results include those changes, while the structures, the relaxation that follows a capture and any other state's energy are the first cell's. Counting from the valence-band top, the first cell alone gave (+2/0) unsettled at 0.77 eV; (0/−1) at 1.26 eV.", "The charges' crossing (+2/−1) lies 0.92 eV above the valence-band top. At the level (0/−1) the hole is localised on a single O (one with 2 Ca and 2 Sn neighbours). Its energy is taken from the orbital that it empties, in the distorted cell with that orbital filled, since r²SCAN would spread it out, and moves with the valence-band top from r²SCAN to HSE06.", "At a charge of −1, it has 7 O at 2.31 to 2.84 Å, where Ca had 7 O at 2.35 to 2.78 Å. At a charge of +2, with one unpaired electron and 88% of the atoms' spin on two O, it has 6 O at 2.10 to 2.23 Å, where Ca had 7 O at 2.35 to 2.78 Å (of which 1 O is now 2.91 Å away), and lies 0.6 Å off the site, and one O atom has moved 1.8 Å off its site. At a charge of 0 the defect has the localised hole. 77% of its orbital is on one O. The O's 2 bonds to Sn, of 2.11 Å, lengthen by 0.10 Å, and its 2 bonds to Ca, of 2.30 to 2.67 Å, lengthen by between 0.12 and 0.19 Å. Farther out, one Li at 2.65 Å moves most, by 0.36 Å outwards.", "At a charge of 0 the defect can capture an electron from the conduction-band bottom, which frees 3.25 eV. The atoms then move, by 2.4 amu^½ Å in mass-weighted distance, and give 1.10 eV to phonons, so the emission peaks at 2.15 eV. Of that relaxation, 0.34 eV is the correction for the cell's size, mostly for the ions' polarisation beyond it. The motion and its forces are only those within the cell. By the forces that set off that motion, the phonons' mean energy is 52 meV, and so the Huang–Rhys factor is 21. That makes the band 0.56 eV wide at half its height in the cold, and 0.64 eV at 300 K. The two states' parabolas cross 1.0 eV up, which is the classical barrier to capture without light. Any error in HSE06's gap passes into these energies. Stiff modes rule the phonons' mean energy, so the Huang–Rhys factor is a lower bound. In our tests in GaN, this method's emission peaks were 0.15 to 0.9 eV too low.", "The closed shell at a charge of +1 came out unstable beside a stable open one, from whose structure it wasn't started. So a lower form or spin of it may have been missed, and its energy and levels aren't settled. By this method a hole also traps itself in the perfect crystal, by 0.57 eV, so no more than the rest of its depth binds it to the defect.", "These numbers aren't settled, and are only for information. The charges that came out stable are +2, 0 and −1. With the Fermi level at the valence-band top, the formation energy came out at 1.28 eV at a charge of +1. Counted from the valence-band top, the runs put the level (+2/0) at 0.76 eV.", "O₂ is taken as no richer than at 1000 K and 1 bar, and all else is at 0 K. With the Fermi level less than 1.37 eV below the conduction-band bottom its energy is below zero, so it would form until it had pushed the Fermi level back.", "Its structure at a charge of +1 isn't described here, and may differ by bonds that are broken or made. Only the nearest neighbours are listed, so longer bonds may be left out. HSE06 often makes so wide a gap too narrow, by a few tenths of an eV or, in the widest, by over 2 eV, so levels may lie further from one edge or both than is given, and one just inside the true gap may be missed. The edges' error also passes into the formation energies of charged states, and of those with a shallow or localised carrier."]}, "run_times": {"this_property": ["Our DFT code, r²SCAN single point (14 atoms, 60 k-points): 6 s on 4 vCPUs (Intel Xeon 6975P-C).", "Our DFT code, HSE06 single point with band energies (14 atoms, 30 k-points, bands at 7 k-points): 50 s on 16 vCPUs (AMD EPYC).", "Our DFT code, r²SCAN single point with band energies (14 atoms, 135 k-points, bands at 4 k-points): 12 s on 4 vCPUs (AMD EPYC).", "Our DFT code, r²SCAN DFPT Γ-point phonons, permittivity and Born charges with their ground state (14 atoms, 60 k-points, further k-points of its own for the field's response): 73 s on 4 vCPUs (Intel Xeon).", "pydefect, finite-size charge corrections, 49 runs: 2 to 4 s each on 4 vCPUs, summing to 1.8 min.", "Its runs, timed or not, include those on the perfect crystal, and any on an element, but not those behind its hull of competing phases."]}}